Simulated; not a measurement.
{"formula": "Y3Pd4Zn7", "space_group": "C2/m", "property": "electric field gradients and quadrupole couplings", "method": {"name": "r²SCAN", "program": "our DFT code", "known_error": "In our tests on 74 crystals, 83 quadrupole couplings of various elements lay typically 10% from the measured ones, and within 25% four times in five, though small ones can be far off."}, "notes": ["The gradients are for atoms at rest. Vzz is the tensor's principal value of largest size. A coupling is the size of eQVzz/h, for the isotope's tabulated quadrupole moment Q (Stone, IAEA, INDC(NDS)-0833, 2021). A site's number counts its element's sites in the structure's order."], "caution": "Some of these results are doubtful; see the notes after them.", "structure": {"cell": {"a": 15.144, "b": 4.353, "c": 9.088, "beta": 124.3}, "sites": [["Y", "2a", 0, 0, 0], ["Y", "4i", 0.3013, 0, 0.2967], ["Pd", "4i", 0.1179, 0, 0.8368], ["Pd", "4i", 0.329, 0, 0.6978], ["Zn", "2c", 0, 0, 0.5], ["Zn", "4i", 0.1323, 0, 0.4116], ["Zn", "4i", 0.3264, 0, 0.9783], ["Zn", "4i", 0.4971, 0, 0.7002]], "relaxed_in": "r²SCAN", "starting_structure": "a guess, made by putting other elements into a known structure and scaling its cell"}, "values": {"sites": {"Y1": {"Vzz_1e21_V_per_m2": 4.66, "asymmetry": 0.24}, "Y2": {"Vzz_1e21_V_per_m2": -4.66, "asymmetry": 0.98}, "Pd1": {"Vzz_1e21_V_per_m2": 11.0, "asymmetry": 0.49, "isotope": "105Pd", "quadrupole_coupling_size_MHz": 175, "highest_NQR_line_MHz": 50.4}, "Pd2": {"Vzz_1e21_V_per_m2": -5.54, "asymmetry": 0.18, "isotope": "105Pd", "quadrupole_coupling_size_MHz": 88.4, "highest_NQR_line_MHz": 26.3}, "Zn1": {"Vzz_1e21_V_per_m2": -4.34, "asymmetry": 0.11, "Vzz_axis": "at 14° to its shortest bond (to Pd)", "isotope": "67Zn", "quadrupole_coupling_size_MHz": 12.8, "highest_NQR_line_MHz": 3.83}, "Zn2": {"Vzz_1e21_V_per_m2": -2.7, "asymmetry": 0.98, "isotope": "67Zn", "quadrupole_coupling_size_MHz": 7.97, "highest_NQR_line_MHz": 2.12}, "Zn3": {"Vzz_1e21_V_per_m2": 4.33, "asymmetry": 0.69, "Vzz_axis": "towards a neighbouring Pd", "isotope": "67Zn", "quadrupole_coupling_size_MHz": 12.8, "highest_NQR_line_MHz": 3.56}, "Zn4": {"Vzz_1e21_V_per_m2": 4.9, "asymmetry": 0.54, "Vzz_axis": "at 65° to its shortest bond (to Pd)", "isotope": "67Zn", "quadrupole_coupling_size_MHz": 14.5, "highest_NQR_line_MHz": 4.12}}}, "ground_state": {"method": "r²SCAN", "program": "our DFT code", "energy_above_hull_meV_per_atom": 26, "magnetic_order": "none"}, "notes_on_the_results": {"notes": ["The gradient at Pd1 and Pd2 is what is left of large parts that cancel. In our repeats of gradients over 0.3 × 10²¹ V/m² that passed our other checks, our DFT code's and VASP's sizes differed by over a quarter at 3 of 36 sites of Pd and 12 of 55 of Pt.", "At Y1, Y2, Pd1 and Pd2, a coarser mesh of k-points may change the gradient by up to a quarter, or by 0.04 × 10²¹ V/m² where it is small.", "Where the asymmetry is near 1, Vzz's sign and axis say little."]}, "run_times": {"this_property": ["Our DFT code, r²SCAN single point with electric field gradients, 2 runs (14 atoms): 20 s (400 k-points) and 32 s (800 k-points) on 16 vCPUs (AMD EPYC)."]}}